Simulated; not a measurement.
{"capacitor": "A film of wurtzite Zn₀.₆₇Mg₀.₃₃O (0001), 8 cation planes thick, at the polar bulk's lattice, between Rh-ended RhAl(001) electrodes", "model": "It's a periodic stack at 0 K, which starts as one domain with abrupt, coherent interfaces, though the search may move their outermost anions. One slab of the electrode joins the film's top to the next image's bottom, which shorts the capacitor. The cell's area is 81.7 Å², each plane has 9 of the film's cations, and the electrodes are strained onto it. The alloy is one ordered arrangement, with the same composition in every layer, and its rarer cations in zigzag chains of neighbours across the film, so its gap can differ from a random alloy's. Unless a change is named, the film starts stoichiometric, in whole bilayers. Polarisation is counted from the flat, layered form's, so it points to the metal-polar face.", "method": "Plane-wave PAW DFT in VASP 6.6.1 at 520 eV, with 3 irreducible k-points, Gaussian smearing of 0.15 eV and no spin. For each face the learned potential PET-MAD proposed structures, from a basin-hopping search of the registry and the outermost atoms' places, at one orientation of the electrode. The whole stack's atoms and its third cell vector were then relaxed in r²SCAN+rVV10, with PET-MAD proposing the steps. Every other method is a single point on that structure. A barrier is the distance from the Fermi level to the film's band edge, extrapolated to its outermost cations along the straight line of the electrostatic potential at its middle's atoms, whose slope is the field. In a polar (001) fluorite that line is fitted with a tail from each face, which falls to 31% a plane, so its field is the one that the middle would have without the faces' distortions. r²SCAN+rVV10's edges are those of a crystal that repeats the film's middle, on a Γ-centred mesh and without spin–orbit coupling. Each other method's edges are those, moved by its difference from r²SCAN+rVV10 in the bulk. r²SCAN+rVV10, PBEsol, LDA and RPBE, whose gaps are too small, are each self-consistent in the whole stack. The values with HSE06's edges keep r²SCAN+rVV10's potential and Fermi level in the stack. The polarisation is the Berry phase of the crystal that repeats the middle, and the displacement field adds the electrons' response to the film's field, by PBEsol's optical permittivity. A layer's offset is null where it lacks a fifth or more of the bulk's anions. A contact is a pair within 1.2 times the sum of its covalent radii, and isn't a bond where anions lie between two metals.", "known_errors": "These ideal interfaces miss our marks against measured ones, which are rough, oxidised and full of defects. Our 52 barriers with HSE06's edges are a mean of 0.6 eV (28%) off, counting three that we couldn't calculate as wholly wrong, and their changes between electrodes 0.47 eV (94%), with 71% of signs right. In GaN the Fermi level always came out too near the valence band, by up to 1.2 eV. In our own tests, HSE06 in the whole stack differed from its edges alone by a mean of 0.15 eV, and by up to 0.7 (25%). An electrode twice as thick moved two stacks' barriers by up to 0.07 eV (3%), and Quantum ESPRESSO matched VASP's PBEsol barriers to a mean of 0.01 eV (under 1%). The barriers' changes on switching also miss our mark. Eight are a mean of 0.7 eV (130%) from measured ones, which is worse than guessing no change. SrRuO₃'s screening length on BaTiO₃ is 2.1 and 3.4 times two measured ones. An electrode twice as thick moved two stacks' changes by 0.05 eV (14 and 10%). Faces of nearly the same energy can have very different barriers, and the search can miss a lower one. Between HfO₂, Hf₀.₅Zr₀.₅O₂ and ZrO₂ on one electrode, beyond the usual shift between those films, 30% of the barriers differed by over 0.25 eV (14% of their mean), and the worst by 2.5 eV, which can reverse the change on switching. So such a difference may come from the face that was found, and not from the film or electrode.", "numerical_checks": "The relaxation took 7 DFT points, and left a largest force of 0.028 eV/Å. A single point with spin ended with no moment over 0.05 µB. A finer k-mesh moves PBEsol's barriers by up to 0.005 eV (0.3% of its gap), and the voltage across the film from 0.278 to 0.284 V (by 2%).", "doubts": ["The electrode is strained by up to 5.8%.", "Some of these results are doubtful; see the notes after them."], "the_film's_bulk": {"lattice": "stress-free", "atoms_in_its_cell": 12, "that_cell's_r²SCAN+rVV10_edges_A": [5.607, 5.609, 5.167], "angles_deg": [90.0, 90.0, 120.0], "gaps_eV": {"r²SCAN+rVV10": 2.15, "PBEsol": 1.62, "LDA": 1.66, "RPBE": 1.83, "HSE06": 3.45}, "the_polar_phase's_r²SCAN+rVV10_polarisation_across_the_film_uC_per_cm2": 82.8, "its_PBEsol_optical_permittivity": 4.1}, "the_electrodes": {"crystal": "CsCl-type RhAl", "face": "Rh-ended RhAl(001)", "r²SCAN+rVV10_bulk_a_b_c_A": [2.975, 2.975, 2.975], "principal_strains_to_fit_the_film_percent": [-2.0, -5.8], "atomic_planes": 7, "atoms_in_its_first_plane": {"Rh": 10}}, "on_switching": {"about": "The downward state is the upward one inverted. Each polarity has its own lowest interfaces, so these include any change in their bonding or registry, which a real electrode may not follow. The effective screening length is ε₀ times the barrier's change over the displacement field's, and is negative where that bonding outweighs the imperfect screening.", "either_electrode": {"electron_barrier_with_the_polarisation_pointing_away_less_towards_it_eV": {"r²SCAN+rVV10": -0.22, "PBEsol": -0.28, "LDA": -0.28, "RPBE": -0.24, "the_methods_agree_in_sign": "yes", "PBEsol_on_a_finer_k-mesh": -0.28}, "r²SCAN+rVV10_effective_screening_length_A": -0.012}}, "polarised_upwards": {"outcome": "It stays polar, with 101% of the bulk's polarisation across its middle.", "between_the_outermost_cation_planes_A": 18.17, "barriers_at_the_bottom_and_top_eV": {"HSE06's edges on r²SCAN+rVV10's line-up": {"for_electrons": [0.7, 0.92], "for_holes": [2.76, 2.53]}, "r²SCAN+rVV10": {"for_electrons": [0.31, 0.53], "for_holes": [1.84, 1.62]}, "PBEsol": {"for_electrons": [-0.02, 0.26], "for_holes": [1.64, 1.36]}, "LDA": {"for_electrons": [0.0, 0.27], "for_holes": [1.66, 1.39]}, "RPBE": {"for_electrons": [0.16, 0.41], "for_holes": [1.67, 1.43]}, "PBEsol_on_a_finer_k-mesh": {"for_electrons": [-0.02, 0.26], "for_holes": [1.64, 1.36]}}, "upward_field_in_the_film_MV_per_cm": {"r²SCAN+rVV10": 1.2, "PBEsol": 1.5, "LDA": 1.5, "RPBE": 1.3}, "r²SCAN+rVV10_in_the_middle": {"upward_polarisation_of_its_structure_at_no_field_uC_per_cm2": 83.3, "upward_displacement_field_uC_per_cm2": 83.7, "strain_across_the_film_percent": 0.1}, "r²SCAN+rVV10_cation_planes_from_the_bottom": {"height_A": [0.0, 2.59, 5.17, 7.76, 10.34, 12.93, 15.51, 18.17], "cations'_offset_above_their_layer's_anions_A": [0.56, 0.61, 0.61, 0.61, 0.61, 0.61, 0.61, 0.68], "that_offset_in_the_bulk_A": [0.61, 0.61, 0.61, 0.61, 0.61, 0.61, 0.61, 0.61], "states_at_the_Fermi_level_per_eV_and_cation": [0.019, 0.0011, 0.00012, 2.5e-05, 7.6e-05, 0.00096, 0.012, 0.056], "cations'_mean_Bader_charge_e": [1.41, 1.41, 1.41, 1.41, 1.41, 1.41, 1.4, 1.24]}, "r²SCAN+rVV10_interfaces": {"bottom": {"outermost_cations_to_the_electrode's_first_plane_A": 2.6, "that_plane's_buckling_A": 0.08, "outermost_non-metals'_heights_beyond_those_cations_A": {"O": [0.52, 0.52, 0.53, 0.55, 0.56, 0.56, 0.56, 0.61, 0.66]}, "contacts_from_the_film_to_the_electrode": [{"pair": "O–Rh", "per_nm2": 11.0, "shortest_and_mean_A": [2.08, 2.14]}, {"pair": "Zn–Rh", "per_nm2": 9.8, "shortest_and_mean_A": [2.77, 2.98]}, {"pair": "Mg–Rh", "per_nm2": 8.6, "shortest_and_mean_A": [2.89, 3.14]}], "Bader_charge_of_the_electrode's_nearer_half_e_per_nm2": 2.7, "outermost_non-metals'_mean_Bader_charges_e": {"O": -1.29}, "search": "Of 192 structures relaxed on PET-MAD, no other was distinct and low enough to try in DFT."}, "top": {"outermost_cations_to_the_electrode's_first_plane_A": 2.14, "that_plane's_buckling_A": 0.05, "outermost_non-metals'_heights_beyond_those_cations_A": {"O": [-0.79, -0.74, -0.72, -0.69, -0.68, -0.63, -0.63, -0.62, -0.6]}, "contacts_from_the_film_to_the_electrode": [{"pair": "Zn–Rh", "per_nm2": 22.0, "shortest_and_mean_A": [2.59, 2.77]}, {"pair": "Mg–Rh", "per_nm2": 9.8, "shortest_and_mean_A": [2.76, 2.88]}], "Bader_charge_of_the_electrode's_nearer_half_e_per_nm2": -2.5, "outermost_non-metals'_mean_Bader_charges_e": {"O": -1.38}, "search": "Of 192 structures relaxed on PET-MAD, no other was distinct and low enough to try in DFT."}}, "r²SCAN+rVV10_structure": {"formula": "Mg24O72Zn48Rh40Al30", "cell_A": [[5.607, 0.0, 0.0], [-2.804, 14.574, 0.0], [1.434, 2.079, 31.947]], "only_these_atoms_are_printed": "those from 0.7 Å inside the outermost cations' planes to 3.7 Å outside", "atoms_x_y_z_A": "Rh -1.03 13.06 -2.64; Rh 1.79 13.01 -2.64; Rh 4.60 1.37 -2.63; Rh 1.79 1.23 -2.60; Rh 1.79 10.07 -2.60; Rh -1.02 10.25 -2.59; Rh 4.60 4.32 -2.58; Rh 1.79 7.09 -2.57; Rh 1.79 4.11 -2.57; Rh -1.01 7.30 -2.56; O 1.86 0.01 -0.66; O -0.94 11.21 -0.61; O 1.87 3.34 -0.56; O 4.67 1.57 -0.56; O 1.87 12.95 -0.56; O -0.95 7.99 -0.55; O 1.86 6.54 -0.53; O 4.65 4.78 -0.52; O 1.84 9.74 -0.52; Zn 0.00 12.90 -0.07; Zn 2.80 1.68 -0.05; Mg -2.79 14.55 -0.02; Zn 2.83 11.34 0.00; Zn 0.02 3.18 0.01; Zn 0.01 6.38 0.02; Zn 2.81 8.14 0.02; Mg 2.80 4.93 0.04; Mg -0.01 9.61 0.04; O 2.82 11.39 17.48; O 0.02 12.83 17.49; O -0.01 3.24 17.54; O -0.01 6.45 17.54; O -0.01 9.62 17.55; O -0.01 0.06 17.57; Mg 1.90 9.75 17.98; Mg -0.90 14.48 17.99; Zn 1.90 3.20 18.10; Zn 1.90 6.46 18.10; Mg 4.59 4.85 18.12; Zn 1.85 13.01 18.26; Zn -0.97 11.20 18.29; Zn -1.01 8.00 18.34; Zn 4.60 1.70 18.34; Rh 0.39 3.40 20.28; Rh 0.40 6.37 20.28; Rh 3.25 3.40 20.30; Rh 3.25 6.38 20.30; Rh 0.38 0.48 20.31; Rh 0.38 9.27 20.31; Rh 0.41 12.17 20.32; Rh 3.25 9.26 20.33; Rh 3.22 12.15 20.33; Rh 3.24 0.51 20.33; Al 1.82 4.89 21.64; Al 1.81 1.96 21.68; Al 4.62 4.89 21.69; Al 1.82 7.81 21.69; Al 1.81 10.71 21.71; Al -0.99 13.62 21.71; Al 1.81 13.62 21.73; Al 4.62 1.97 21.74; Al -0.99 7.80 21.75; Al -0.99 10.71 21.75"}}, "notes_on_the_results": {"doubts": ["In this stack, in PBEsol, LDA and RPBE a band edge at a face is within 0.3 eV of the Fermi level or past it, which may pin those methods there."]}, "run_times": ["r²SCAN+rVV10 relaxation of the film's bulk crystal in VASP (12 atoms): 1,563 s on 32 vCPUs (AMD EPYC).", "r²SCAN+rVV10, PBEsol, LDA, RPBE, TASK band edges of the film's bulk crystal in VASP (12 atoms): 233 s on 32 vCPUs (AMD EPYC).", "HSE06 band edges of the film's bulk crystal in VASP (12 atoms): 1,247 s on 32 vCPUs (AMD EPYC).", "r²SCAN+rVV10 Berry phases and PBEsol optical permittivity of the film's bulk crystal in VASP (12 atoms): 594 s on 32 vCPUs (AMD EPYC).", "r²SCAN+rVV10 relaxation of an electrode's bulk crystal in VASP (2 atoms): 98 s on 16 vCPUs (AMD EPYC).", "search for an interface's structure with the learned potential PET-MAD, 2 runs (142 atoms): 770 to 902 s each on 32 vCPUs (AMD EPYC).", "first relaxation of a capacitor with the learned potential PET-MAD (214 atoms): 21 s on 8 vCPUs (AMD EPYC).", "r²SCAN+rVV10 relaxation of a capacitor in VASP, with steps from PET-MAD (214 atoms): 13,553 s on 32 vCPUs (AMD EPYC).", "r²SCAN+rVV10 single point of a capacitor in VASP, with Bader charges by critic2 (214 atoms): 3,953 s on 32 vCPUs (AMD EPYC).", "PBEsol, LDA, RPBE single points of a capacitor in VASP (214 atoms): 5,417 s on 32 vCPUs (AMD EPYC).", "PBEsol single point of a capacitor in VASP (214 atoms): 3,932 s on 32 vCPUs (AMD EPYC).", "r²SCAN+rVV10 single point of a capacitor with spin in VASP (214 atoms): 6,573 s on 32 vCPUs (AMD EPYC).", "r²SCAN+rVV10 band edges and Berry phase of a crystal that repeats the film's middle in VASP (12 atoms): 72 s on 32 vCPUs (Intel Xeon)."]}